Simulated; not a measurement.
{"material": "amorphous B₀.₆Hf₀.₄O₁.₀₃N₀.₄₄ on 4H-SiC", "family": "amorphous insulators on GaN and silicon carbide", "design": {"channel": "4H-SiC", "host": "B", "guest": "Hf", "share": 0.4, "nitrogen": 0.3}, "what": "one periodic stack of amorphous B₀.₆Hf₀.₄O₁.₀₃N₀.₄₄ and 4H-SiC(0001), with two interfaces", "formula": "Hf18B27C120H24N23O54Si120", "method": "Quenched from the melt with the learned potential PET-MAD, and partly relaxed in r²SCAN with the channel's inner planes held. The barriers use this stack's line-up, HSE06 edges for the channel, and dielectric-dependent PBE0 edges for the vibrating glass. The channel is two mirrored halves, whose backs are capped with hydrogen and face each other across a gap.", "check_against_measurements": {"summary": "Barriers for holes were compared with 18 photoemission values from three groups, mostly of simple oxides on GaN. A change of insulator within one group's values was 0.63 eV off, against 1.03 eV for predicting no change, but among the metal oxides alone it was hardly better than predicting no change. Barriers for electrons failed the same check (1.6 eV off, no better than no change), and oxynitrides, the interface's own dipole and the other properties are unchecked.", "properties": {"barrier for holes": {"bar": "missed, with an error in a change of 0.63 eV, where 0.5 was allowed and predicting no change gives 1.03", "least_change_taken_as_resolved": "0.65 eV"}}, "failed": {"barrier for electrons": "an error in a change of 1.63 eV, against a bar of 0.50 and 1.60 for predicting no change"}}, "known_limit": "Against 12 measured cases on GaN and SiC, ten of this method's conduction edges were within about 0.8 eV, as often high as low. MgO's was about 3 eV too low, and that of an oxide of Al and Ti 1.5 eV too high. So a change in the barrier for electrons between insulators was no better than predicting none.", "caveats": ["By our own rule, a cell is partly crystallised if its cations' strongest Bragg peak is over half a perfect crystal's. Glassy ones have 0.15 to 0.4 of it, and some lie between.", "The hybrid's gaps of these glasses can miss those of real films by about 2 eV either way. Silica's is 9.9 eV against a measured 8.9 (Afanas'ev and Stesmans, 2000), and MgO's barriers on GaN are 2.3 eV for holes and 0.1 for electrons, against a measured 1.2 and 2.8 (Supardan and colleagues, 2019)."], "quench_ps": 13.8, "partly_crystallised": false, "strongest_bragg_peak_of_the_cations": 0.144, "barriers_ev": {"electrons": 1.219, "holes": 1.33}, "r2scan_gap_at_one_k_point_ev": 3.004, "largest_force_left_ev_angstrom": 0.046, "structure_from_learned_potential": {"lattice_angstrom": [[9.228, 5.328, 0.0], [-9.228, 5.328, 0.0], [0.0, 0.0, 44.126]], "sites_fractional": [["Si", 0.9932, 0.4956, 0.622], ["Si", 0.1706, 0.8336, 0.6182], ["Si", 0.9977, 0.9915, 0.6222], ["Si", 0.1671, 0.3339, 0.6211], ["Si", 0.34, 0.665, 0.6217], ["Si", 0.3364, 0.171, 0.618], ["Si", 0.5031, 0.5025, 0.6175], ["Si", 0.6664, 0.8421, 0.6228], ["Si", 0.4926, 0.9981, 0.6204], ["Si", 0.6603, 0.3378, 0.6223], ["Si", 0.8393, 0.6689, 0.6211], ["Si", 0.8342, 0.1742, 0.6234], ["C", 0.1678, 0.6624, 0.6086], ["C", 0.3329, 0.0018, 0.6049], ["C", 0.163, 0.1636, 0.608], ["C", 0.3332, 0.4997, 0.6059], ["C", 0.4982, 0.8345, 0.6068], ["C", 0.4998, 0.3356, 0.6041], ["C", 0.6726, 0.6748, 0.6077], ["C", 0.8353, 0.0047, 0.6091], ["C", 0.6628, 0.1671, 0.6088], ["C", 0.8304, 0.4997, 0.6069], ["C", 0.0025, 0.8318, 0.6058], ["C", 0.0002, 0.3345, 0.6074], ["Si", 0.1668, 0.665, 0.5645], ["Si", 0.3337, 0.0006, 0.5629], ["Si", 0.1653, 0.1658, 0.5643], ["Si", 0.3328, 0.5, 0.5635], ["Si", 0.4997, 0.8334, 0.564], ["Si", 0.5005, 0.3337, 0.5627], ["Si", 0.6685, 0.6689, 0.5643], ["Si", 0.8336, 0.001, 0.565], ["Si", 0.666, 0.1668, 0.5649], ["Si", 0.8324, 0.4996, 0.5642], ["Si", 0.0, 0.833, 0.5635], ["Si", 0.9997, 0.3335, 0.5644], ["C", 0.1667, 0.5, 0.5498], ["C", 0.3333, 0.8333, 0.5498], ["C", 0.1667, 1.0, 0.5498], ["C", 0.3333, 0.3333, 0.5498], ["C", 0.5, 0.6667, 0.5498], ["C", 0.5, 0.1667, 0.5498], ["C", 0.6667, 0.5, 0.5498], ["C", 0.8333, 0.8333, 0.5498], ["C", 0.6667, 1.0, 0.5498], ["C", 0.8333, 0.3333, 0.5498], ["C", 0.0, 0.6667, 0.5498], ["C", 0.0, 0.1667, 0.5498], ["Si", 0.1667, 0.5, 0.5069], ["Si", 0.3333, 0.8333, 0.5069], ["Si", 0.1667, 1.0, 0.5069], ["Si", 0.3333, 0.3333, 0.5069], ["Si", 0.5, 0.6667, 0.5069], ["Si", 0.5, 0.1667, 0.5069], ["Si", 0.6667, 0.5, 0.5069], ["Si", 0.8333, 0.8333, 0.5069], ["Si", 0.6667, 1.0, 0.5069], ["Si", 0.8333, 0.3333, 0.5069], ["Si", 0.0, 0.6667, 0.5069], ["Si", 0.0, 0.1667, 0.5069], ["C", 0.1667, 0.6667, 0.4926], ["C", 0.3333, 0.0, 0.4926], ["C", 0.1667, 0.1667, 0.4926], ["C", 0.3333, 0.5, 0.4926], ["C", 0.5, 0.8333, 0.4926], ["C", 0.5, 0.3333, 0.4926], ["C", 0.6667, 0.6667, 0.4926], ["C", 0.8333, 0.0, 0.4926], ["C", 0.6667, 0.1667, 0.4926], ["C", 0.8333, 0.5, 0.4926], ["C", 0.0, 0.8333, 0.4926], ["C", 0.0, 0.3333, 0.4926], ["Si", 0.1667, 0.6667, 0.4499], ["Si", 0.3333, 0.0, 0.4499], ["Si", 0.1667, 0.1667, 0.4499], ["Si", 0.3333, 0.5, 0.4499], ["Si", 0.5, 0.8333, 0.4499], ["Si", 0.5, 0.3333, 0.4499], ["Si", 0.6667, 0.6667, 0.4499], ["Si", 0.8333, 0.0, 0.4499], ["Si", 0.6667, 0.1667, 0.4499], ["Si", 0.8333, 0.5, 0.4499], ["Si", 0.0, 0.8333, 0.4499], ["Si", 0.0, 0.3333, 0.4499], ["C", 1.0, 0.5, 0.4357], ["C", 0.1667, 0.8333, 0.4357], ["C", 0.0, 0.0, 0.4357], ["C", 0.1667, 0.3333, 0.4357], ["C", 0.3333, 0.6667, 0.4357], ["C", 0.3333, 0.1667, 0.4357], ["C", 0.5, 0.5, 0.4357], ["C", 0.6667, 0.8333, 0.4357], ["C", 0.5, 1.0, 0.4357], ["C", 0.6667, 0.3333, 0.4357], ["C", 0.8333, 0.6667, 0.4357], ["C", 0.8333, 0.1667, 0.4357], ["Si", 1.0, 0.5, 0.3928], ["Si", 0.1667, 0.8333, 0.3928], ["Si", 0.0, 0.0, 0.3928], ["Si", 0.1667, 0.3333, 0.3928], ["Si", 0.3333, 0.6667, 0.3928], ["Si", 0.3333, 0.1667, 0.3928], ["Si", 0.5, 0.5, 0.3928], ["Si", 0.6667, 0.8333, 0.3928], ["Si", 0.5, 1.0, 0.3928], ["Si", 0.6667, 0.3333, 0.3928], ["Si", 0.8333, 0.6667, 0.3928], ["Si", 0.8333, 0.1667, 0.3928], ["C", 0.1667, 0.6667, 0.3785], ["C", 0.3333, 0.0, 0.3785], ["C", 0.1667, 0.1667, 0.3785], ["C", 0.3333, 0.5, 0.3785], ["C", 0.5, 0.8333, 0.3785], ["C", 0.5, 0.3333, 0.3785], ["C", 0.6667, 0.6667, 0.3785], ["C", 0.8333, 0.0, 0.3785], ["C", 0.6667, 0.1667, 0.3785], ["C", 0.8333, 0.5, 0.3785], ["C", 0.0, 0.8333, 0.3785], ["C", 0.0, 0.3333, 0.3785], ["H", 0.1667, 0.6667, 0.3543], ["H", 0.3333, 0.0, 0.3543], ["H", 0.1667, 0.1667, 0.3543], ["H", 0.3333, 0.5, 0.3543], ["H", 0.5, 0.8333, 0.3543], ["H", 0.5, 0.3333, 0.3543], ["H", 0.6667, 0.6667, 0.3543], ["H", 0.8333, 0.0, 0.3543], ["H", 0.6667, 0.1667, 0.3543], ["H", 0.8333, 0.5, 0.3543], ["H", 0.0, 0.8333, 0.3543], ["H", 0.0, 0.3333, 0.3543], ["Si", 0.9932, 0.4967, 0.0023], ["Si", 0.166, 0.8303, 0.9995], ["Si", 0.0006, 0.999, 0.9991], ["Si", 0.1628, 0.3311, 0.0014], ["Si", 0.336, 0.6629, 0.9996], ["Si", 0.3343, 0.1657, 0.0006], ["Si", 0.4941, 0.5012, 0.9982], ["Si", 0.6687, 0.8353, 0.9992], ["Si", 0.4953, 0.0002, 0.0003], ["Si", 0.6629, 0.3356, 0.0011], ["Si", 0.8303, 0.6635, 1.0], ["Si", 0.8309, 0.1652, 1.0], ["C", 0.1669, 0.6635, 0.0137], ["C", 0.3296, 0.9972, 0.0149], ["C", 0.1659, 0.1648, 0.0137], ["C", 0.3307, 0.4976, 0.0148], ["C", 0.5005, 0.8342, 0.0129], ["C", 0.4975, 0.3366, 0.0143], ["C", 0.6641, 0.6659, 0.0132], ["C", 0.8342, 0.0006, 0.0139], ["C", 0.6643, 0.167, 0.0137], ["C", 0.8296, 0.4998, 0.0154], ["C", 0.9985, 0.8308, 0.0134], ["C", 0.9959, 0.3311, 0.0147], ["Si", 0.1673, 0.6664, 0.0569], ["Si", 0.3324, 0.9993, 0.0573], ["Si", 0.1665, 0.166, 0.0569], ["Si", 0.3332, 0.4996, 0.0573], ["Si", 0.5002, 0.8336, 0.0566], ["Si", 0.4995, 0.3345, 0.057], ["Si", 0.6661, 0.6662, 0.0566], ["Si", 0.8335, 0.0, 0.0568], ["Si", 0.6662, 0.1666, 0.0569], ["Si", 0.8325, 0.5003, 0.0577], ["Si", 0.9998, 0.833, 0.0567], ["Si", 0.9992, 0.3328, 0.0575], ["C", 0.1667, 0.5, 0.0712], ["C", 0.3333, 0.8333, 0.0712], ["C", 0.1667, 1.0, 0.0712], ["C", 0.3333, 0.3333, 0.0712], ["C", 0.5, 0.6667, 0.0712], ["C", 0.5, 0.1667, 0.0712], ["C", 0.6667, 0.5, 0.0712], ["C", 0.8333, 0.8333, 0.0712], ["C", 0.6667, 1.0, 0.0712], ["C", 0.8333, 0.3333, 0.0712], ["C", 0.0, 0.6667, 0.0712], ["C", 0.0, 0.1667, 0.0712], ["Si", 0.1667, 0.5, 0.1141], ["Si", 0.3333, 0.8333, 0.1141], ["Si", 0.1667, 1.0, 0.1141], ["Si", 0.3333, 0.3333, 0.1141], ["Si", 0.5, 0.6667, 0.1141], ["Si", 0.5, 0.1667, 0.1141], ["Si", 0.6667, 0.5, 0.1141], ["Si", 0.8333, 0.8333, 0.1141], ["Si", 0.6667, 1.0, 0.1141], ["Si", 0.8333, 0.3333, 0.1141], ["Si", 0.0, 0.6667, 0.1141], ["Si", 0.0, 0.1667, 0.1141], ["C", 0.1667, 0.6667, 0.1284], ["C", 0.3333, 0.0, 0.1284], ["C", 0.1667, 0.1667, 0.1284], ["C", 0.3333, 0.5, 0.1284], ["C", 0.5, 0.8333, 0.1284], ["C", 0.5, 0.3333, 0.1284], ["C", 0.6667, 0.6667, 0.1284], ["C", 0.8333, 0.0, 0.1284], ["C", 0.6667, 0.1667, 0.1284], ["C", 0.8333, 0.5, 0.1284], ["C", 0.0, 0.8333, 0.1284], ["C", 0.0, 0.3333, 0.1284], ["Si", 0.1667, 0.6667, 0.1712], ["Si", 0.3333, 0.0, 0.1712], ["Si", 0.1667, 0.1667, 0.1712], ["Si", 0.3333, 0.5, 0.1712], ["Si", 0.5, 0.8333, 0.1712], ["Si", 0.5, 0.3333, 0.1712], ["Si", 0.6667, 0.6667, 0.1712], ["Si", 0.8333, 0.0, 0.1712], ["Si", 0.6667, 0.1667, 0.1712], ["Si", 0.8333, 0.5, 0.1712], ["Si", 0.0, 0.8333, 0.1712], ["Si", 0.0, 0.3333, 0.1712], ["C", 1.0, 0.5, 0.1853], ["C", 0.1667, 0.8333, 0.1853], ["C", 0.0, 0.0, 0.1853], ["C", 0.1667, 0.3333, 0.1853], ["C", 0.3333, 0.6667, 0.1853], ["C", 0.3333, 0.1667, 0.1853], ["C", 0.5, 0.5, 0.1853], ["C", 0.6667, 0.8333, 0.1853], ["C", 0.5, 1.0, 0.1853], ["C", 0.6667, 0.3333, 0.1853], ["C", 0.8333, 0.6667, 0.1853], ["C", 0.8333, 0.1667, 0.1853], ["Si", 1.0, 0.5, 0.2282], ["Si", 0.1667, 0.8333, 0.2282], ["Si", 0.0, 0.0, 0.2282], ["Si", 0.1667, 0.3333, 0.2282], ["Si", 0.3333, 0.6667, 0.2282], ["Si", 0.3333, 0.1667, 0.2282], ["Si", 0.5, 0.5, 0.2282], ["Si", 0.6667, 0.8333, 0.2282], ["Si", 0.5, 1.0, 0.2282], ["Si", 0.6667, 0.3333, 0.2282], ["Si", 0.8333, 0.6667, 0.2282], ["Si", 0.8333, 0.1667, 0.2282], ["C", 0.1667, 0.6667, 0.2425], ["C", 0.3333, 0.0, 0.2425], ["C", 0.1667, 0.1667, 0.2425], ["C", 0.3333, 0.5, 0.2425], ["C", 0.5, 0.8333, 0.2425], ["C", 0.5, 0.3333, 0.2425], ["C", 0.6667, 0.6667, 0.2425], ["C", 0.8333, 0.0, 0.2425], ["C", 0.6667, 0.1667, 0.2425], ["C", 0.8333, 0.5, 0.2425], ["C", 0.0, 0.8333, 0.2425], ["C", 0.0, 0.3333, 0.2425], ["H", 0.1667, 0.6667, 0.2668], ["H", 0.3333, 0.0, 0.2668], ["H", 0.1667, 0.1667, 0.2668], ["H", 0.3333, 0.5, 0.2668], ["H", 0.5, 0.8333, 0.2668], ["H", 0.5, 0.3333, 0.2668], ["H", 0.6667, 0.6667, 0.2668], ["H", 0.8333, 0.0, 0.2668], ["H", 0.6667, 0.1667, 0.2668], ["H", 0.8333, 0.5, 0.2668], ["H", 0.0, 0.8333, 0.2668], ["H", 0.0, 0.3333, 0.2668], ["O", 0.4081, 0.4864, 0.7594], ["N", 0.3614, 0.1654, 0.9624], ["N", 0.9297, 0.3465, 0.7111], ["O", 0.3776, 0.6623, 0.66], ["Hf", 0.4607, 0.9326, 0.8385], ["N", 0.9594, 0.884, 0.8925], ["Hf", 0.5699, 0.4797, 0.7806], ["B", 0.9093, 0.5673, 0.6756], ["O", 0.2719, 0.7367, 0.9015], ["O", 0.8847, 0.429, 0.862], ["O", 0.2909, 0.7512, 0.8104], ["N", 0.9595, 0.4789, 0.661], ["N", 0.3979, 0.5872, 0.9079], ["O", 0.6816, 0.5905, 0.7374], ["Hf", 0.4505, 0.3396, 0.9316], ["O", 0.6671, 0.9997, 0.8357], ["B", 0.1449, 0.706, 0.8218], ["Hf", 0.8896, 0.6866, 0.7473], ["N", 0.6289, 0.3535, 0.66], ["N", 0.0182, 0.5957, 0.8094], ["O", 0.762, 0.8585, 0.8532], ["O", 0.2051, 0.0846, 0.73], ["O", 0.3956, 0.2847, 0.8056], ["B", 0.0087, 0.2705, 0.7832], ["Hf", 0.8151, 0.5242, 0.8328], ["O", 0.0166, 0.2374, 0.7527], ["O", 0.8194, 0.2843, 0.9178], ["Hf", 0.1597, 0.6398, 0.9417], ["B", 0.0391, 0.1532, 0.8335], ["Hf", 0.0974, 0.1105, 0.8906], ["O", 0.7862, 0.6579, 0.8606], ["N", 0.4542, 0.3384, 0.6993], ["O", 0.1809, 0.3452, 0.6581], ["B", 0.5228, 0.7261, 0.673], ["N", 0.0215, 0.8462, 0.7062], ["O", 0.1004, 0.4287, 0.9224], ["B", 0.9844, 0.4955, 0.7839], ["O", 0.9752, 0.4979, 0.9651], ["O", 0.5333, 0.6483, 0.6968], ["B", 0.9652, 0.8285, 0.676], ["Hf", 0.3369, 0.4499, 0.6878], ["O", 0.8315, 0.164, 0.9629], ["N", 0.4466, 0.0821, 0.8112], ["O", 0.9305, 0.1446, 0.9147], ["O", 0.4863, 0.0153, 0.963], ["O", 0.259, 0.5048, 0.7224], ["O", 0.3428, 0.6696, 0.7643], ["B", 0.2965, 0.6396, 0.7933], ["N", 0.179, 0.3957, 0.8678], ["N", 0.3417, 0.6501, 0.9604], ["O", 0.6854, 0.8391, 0.9621], ["O", 0.2098, 0.9925, 0.7873], ["Hf", 0.6777, 0.0347, 0.6909], ["N", 0.2454, 0.3094, 0.9158], ["B", 0.7814, 0.9946, 0.848], ["O", 0.9257, 0.8796, 0.7649], ["Hf", 0.9684, 0.3209, 0.8798], ["Hf", 0.5589, 0.6258, 0.8674], ["O", 0.5117, 0.5571, 0.8233], ["O", 0.1559, 0.146, 0.846], ["Hf", 0.6594, 0.5319, 0.6921], ["Hf", 0.8047, 0.4644, 0.931], ["O", 0.6632, 0.3524, 0.9641], ["O", 0.2956, 0.984, 0.6981], ["O", 0.3584, 0.1838, 0.655], ["B", 0.2956, 0.4202, 0.89], ["O", 0.1558, 0.7928, 0.8458], ["Hf", 0.1158, 0.8202, 0.8879], ["O", 0.6017, 0.1557, 0.7082], ["O", 0.1687, 0.8125, 0.9625], ["N", 0.3963, 0.9804, 0.758], ["N", 0.4753, 0.5087, 0.9585], ["N", 0.8655, 0.5432, 0.7065], ["N", 0.8368, 0.1988, 0.662], ["O", 0.4539, 0.0208, 0.8756], ["O", 0.5639, 0.3131, 0.7601], ["O", 0.5031, 0.5075, 0.654], ["B", 0.3464, 0.0128, 0.786], ["O", 0.6247, 0.3459, 0.8228], ["B", 0.9266, 0.2251, 0.7272], ["Hf", 0.0898, 0.0624, 0.7689], ["O", 0.1935, 0.8467, 0.6553], ["B", 0.3166, 0.938, 0.6704], ["B", 0.8586, 0.1938, 0.9332], ["O", 0.9936, 0.6376, 0.9133], ["B", 0.9092, 0.3368, 0.6774], ["N", 0.2473, 0.0363, 0.8957], ["B", 0.4895, 0.2337, 0.8142], ["B", 0.3383, 0.5522, 0.7481], ["B", 0.4122, 0.5871, 0.9433], ["B", 0.1598, 0.3514, 0.9351], ["O", 0.4548, 0.9816, 0.6587], ["N", 0.6445, 0.8545, 0.6614], ["N", 0.8712, 0.6767, 0.6615], ["B", 0.4828, 0.2869, 0.67], ["O", 0.4101, 0.4099, 0.8721], ["O", 0.149, 0.3217, 0.9648], ["Hf", 0.4562, 0.1773, 0.7287], ["N", 0.0677, 0.2022, 0.8025], ["O", 0.4859, 0.1489, 0.92], ["O", 0.9568, 0.3562, 0.7922], ["Hf", 0.8347, 0.8269, 0.9383], ["B", 0.8194, 0.7975, 0.8764], ["B", 0.9208, 0.466, 0.7253], ["O", 0.2467, 0.5112, 0.8062], ["O", 0.8276, 0.6592, 0.9613], ["B", 0.3665, 0.691, 0.8922], ["O", 0.9939, 0.9859, 0.9618], ["N", 0.9219, 0.1249, 0.8541], ["B", 0.4508, 0.9146, 0.7417], ["N", 0.9609, 0.5321, 0.7547], ["O", 0.7811, 0.603, 0.7914], ["O", 0.5116, 0.878, 0.7216], ["O", 0.4402, 0.7387, 0.8647], ["O", 0.9893, 0.9492, 0.6588], ["B", 0.3933, 0.0684, 0.8962], ["Hf", 0.2963, 0.3815, 0.829], ["B", 0.4392, 0.1013, 0.9504], ["O", 0.705, 0.7493, 0.9006], ["O", 0.6409, 0.4514, 0.9092], ["O", 0.8408, 0.0863, 0.719], ["B", 0.1617, 0.9656, 0.7109]]}, "structure_after_r2scan": {"lattice_angstrom": [[9.228, 5.328, 0.0], [-9.228, 5.328, 0.0], [0.0, 0.0, 44.126]], "sites_fractional": [["Si", 0.994, 0.4947, 0.6218], ["Si", 0.1713, 0.8333, 0.6184], ["Si", 0.9983, 0.9905, 0.6223], ["Si", 0.1672, 0.3327, 0.6213], ["Si", 0.3403, 0.6641, 0.6218], ["Si", 0.3369, 0.1698, 0.6184], ["Si", 0.5027, 0.5007, 0.6179], ["Si", 0.6664, 0.8402, 0.6229], ["Si", 0.4934, 0.9968, 0.6204], ["Si", 0.6611, 0.3363, 0.6225], ["Si", 0.8396, 0.6677, 0.6211], ["Si", 0.835, 0.1725, 0.6233], ["C", 0.1682, 0.6621, 0.6087], ["C", 0.3336, 0.0013, 0.605], ["C", 0.1638, 0.1627, 0.6082], ["C", 0.3334, 0.4987, 0.606], ["C", 0.4986, 0.8333, 0.6067], ["C", 0.5, 0.3344, 0.6042], ["C", 0.6722, 0.673, 0.6078], ["C", 0.8357, 0.003, 0.6091], ["C", 0.6636, 0.1661, 0.6088], ["C", 0.8312, 0.4988, 0.6068], ["C", 0.0032, 0.8312, 0.6058], ["C", 0.001, 0.3336, 0.6072], ["Si", 0.167, 0.6649, 0.5645], ["Si", 0.3338, 0.0005, 0.563], ["Si", 0.1654, 0.1656, 0.5644], ["Si", 0.3327, 0.4998, 0.5637], ["Si", 0.4996, 0.8331, 0.564], ["Si", 0.5004, 0.3334, 0.5629], ["Si", 0.6685, 0.6685, 0.5644], ["Si", 0.8337, 0.0007, 0.5651], ["Si", 0.6658, 0.1665, 0.5649], ["Si", 0.8323, 0.4995, 0.5642], ["Si", 0.0002, 0.8329, 0.5636], ["Si", 0.9999, 0.3332, 0.5644], ["C", 0.1667, 0.5, 0.5498], ["C", 0.3333, 0.8333, 0.5498], ["C", 0.1667, 1.0, 0.5498], ["C", 0.3333, 0.3333, 0.5498], ["C", 0.5, 0.6667, 0.5498], ["C", 0.5, 0.1667, 0.5498], ["C", 0.6667, 0.5, 0.5498], ["C", 0.8333, 0.8333, 0.5498], ["C", 0.6667, 1.0, 0.5498], ["C", 0.8333, 0.3333, 0.5498], ["C", 0.0, 0.6667, 0.5498], ["C", 0.0, 0.1667, 0.5498], ["Si", 0.1667, 0.5, 0.5069], ["Si", 0.3333, 0.8333, 0.5069], ["Si", 0.1667, 1.0, 0.5069], ["Si", 0.3333, 0.3333, 0.5069], ["Si", 0.5, 0.6667, 0.5069], ["Si", 0.5, 0.1667, 0.5069], ["Si", 0.6667, 0.5, 0.5069], ["Si", 0.8333, 0.8333, 0.5069], ["Si", 0.6667, 1.0, 0.5069], ["Si", 0.8333, 0.3333, 0.5069], ["Si", 0.0, 0.6667, 0.5069], ["Si", 0.0, 0.1667, 0.5069], ["C", 0.1667, 0.6667, 0.4926], ["C", 0.3333, 0.0, 0.4926], ["C", 0.1667, 0.1667, 0.4926], ["C", 0.3333, 0.5, 0.4926], ["C", 0.5, 0.8333, 0.4926], ["C", 0.5, 0.3333, 0.4926], ["C", 0.6667, 0.6667, 0.4926], ["C", 0.8333, 0.0, 0.4926], ["C", 0.6667, 0.1667, 0.4926], ["C", 0.8333, 0.5, 0.4926], ["C", 0.0, 0.8333, 0.4926], ["C", 0.0, 0.3333, 0.4926], ["Si", 0.1667, 0.6667, 0.4499], ["Si", 0.3333, 0.0, 0.4499], ["Si", 0.1667, 0.1667, 0.4499], ["Si", 0.3333, 0.5, 0.4499], ["Si", 0.5, 0.8333, 0.4499], ["Si", 0.5, 0.3333, 0.4499], ["Si", 0.6667, 0.6667, 0.4499], ["Si", 0.8333, 0.0, 0.4499], ["Si", 0.6667, 0.1667, 0.4499], ["Si", 0.8333, 0.5, 0.4499], ["Si", 0.0, 0.8333, 0.4499], ["Si", 0.0, 0.3333, 0.4499], ["C", 1.0, 0.5, 0.4357], ["C", 0.1667, 0.8333, 0.4357], ["C", 0.0, 0.0, 0.4357], ["C", 0.1667, 0.3333, 0.4357], ["C", 0.3333, 0.6667, 0.4357], ["C", 0.3333, 0.1667, 0.4357], ["C", 0.5, 0.5, 0.4357], ["C", 0.6667, 0.8333, 0.4357], ["C", 0.5, 1.0, 0.4357], ["C", 0.6667, 0.3333, 0.4357], ["C", 0.8333, 0.6667, 0.4357], ["C", 0.8333, 0.1667, 0.4357], ["Si", 1.0, 0.5, 0.3928], ["Si", 0.1667, 0.8333, 0.3928], ["Si", 0.0, 0.0, 0.3928], ["Si", 0.1667, 0.3333, 0.3928], ["Si", 0.3333, 0.6667, 0.3928], ["Si", 0.3333, 0.1667, 0.3928], ["Si", 0.5, 0.5, 0.3928], ["Si", 0.6667, 0.8333, 0.3928], ["Si", 0.5, 1.0, 0.3928], ["Si", 0.6667, 0.3333, 0.3928], ["Si", 0.8333, 0.6667, 0.3928], ["Si", 0.8333, 0.1667, 0.3928], ["C", 0.1667, 0.6667, 0.3785], ["C", 0.3333, 0.0, 0.3785], ["C", 0.1667, 0.1667, 0.3785], ["C", 0.3333, 0.5, 0.3785], ["C", 0.5, 0.8333, 0.3785], ["C", 0.5, 0.3333, 0.3785], ["C", 0.6667, 0.6667, 0.3785], ["C", 0.8333, 0.0, 0.3785], ["C", 0.6667, 0.1667, 0.3785], ["C", 0.8333, 0.5, 0.3785], ["C", 0.0, 0.8333, 0.3785], ["C", 0.0, 0.3333, 0.3785], ["H", 0.1667, 0.6667, 0.3543], ["H", 0.3333, 0.0, 0.3543], ["H", 0.1667, 0.1667, 0.3543], ["H", 0.3333, 0.5, 0.3543], ["H", 0.5, 0.8333, 0.3543], ["H", 0.5, 0.3333, 0.3543], ["H", 0.6667, 0.6667, 0.3543], ["H", 0.8333, 0.0, 0.3543], ["H", 0.6667, 0.1667, 0.3543], ["H", 0.8333, 0.5, 0.3543], ["H", 0.0, 0.8333, 0.3543], ["H", 0.0, 0.3333, 0.3543], ["Si", 0.9951, 0.4984, 0.0019], ["Si", 0.1686, 0.8309, 0.9994], ["Si", 0.0023, 0.0005, 0.9993], ["Si", 0.1633, 0.3319, 0.0021], ["Si", 0.3381, 0.6636, 0.9999], ["Si", 0.3367, 0.1664, 0.0003], ["Si", 0.4953, 0.5002, 0.9989], ["Si", 0.6704, 0.8358, 0.9992], ["Si", 0.4976, 0.0015, 0.0002], ["Si", 0.6651, 0.3375, 0.0005], ["Si", 0.8325, 0.6659, 0.9999], ["Si", 0.8322, 0.1669, 0.9997], ["C", 0.1683, 0.6641, 0.0139], ["C", 0.3314, 0.9978, 0.0148], ["C", 0.1679, 0.1659, 0.0138], ["C", 0.3316, 0.4977, 0.0152], ["C", 0.5024, 0.8356, 0.013], ["C", 0.4994, 0.3364, 0.0145], ["C", 0.6656, 0.6666, 0.0134], ["C", 0.8354, 0.002, 0.0138], ["C", 0.6659, 0.1685, 0.0135], ["C", 0.8313, 0.5013, 0.0151], ["C", 0.0008, 0.8322, 0.0133], ["C", 0.9963, 0.3322, 0.015], ["Si", 0.1674, 0.6661, 0.0569], ["Si", 0.3326, 0.9993, 0.0571], ["Si", 0.167, 0.166, 0.0569], ["Si", 0.3332, 0.4995, 0.0574], ["Si", 0.5005, 0.8339, 0.0565], ["Si", 0.4998, 0.3344, 0.057], ["Si", 0.6663, 0.6663, 0.0565], ["Si", 0.8337, 0.0003, 0.0567], ["Si", 0.6665, 0.167, 0.0568], ["Si", 0.8326, 0.5004, 0.0575], ["Si", 0.0002, 0.833, 0.0566], ["Si", 0.9989, 0.3329, 0.0574], ["C", 0.1667, 0.5, 0.0712], ["C", 0.3333, 0.8333, 0.0712], ["C", 0.1667, 1.0, 0.0712], ["C", 0.3333, 0.3333, 0.0712], ["C", 0.5, 0.6667, 0.0712], ["C", 0.5, 0.1667, 0.0712], ["C", 0.6667, 0.5, 0.0712], ["C", 0.8333, 0.8333, 0.0712], ["C", 0.6667, 1.0, 0.0712], ["C", 0.8333, 0.3333, 0.0712], ["C", 0.0, 0.6667, 0.0712], ["C", 0.0, 0.1667, 0.0712], ["Si", 0.1667, 0.5, 0.1141], ["Si", 0.3333, 0.8333, 0.1141], ["Si", 0.1667, 1.0, 0.1141], ["Si", 0.3333, 0.3333, 0.1141], ["Si", 0.5, 0.6667, 0.1141], ["Si", 0.5, 0.1667, 0.1141], ["Si", 0.6667, 0.5, 0.1141], ["Si", 0.8333, 0.8333, 0.1141], ["Si", 0.6667, 1.0, 0.1141], ["Si", 0.8333, 0.3333, 0.1141], ["Si", 0.0, 0.6667, 0.1141], ["Si", 0.0, 0.1667, 0.1141], ["C", 0.1667, 0.6667, 0.1284], ["C", 0.3333, 0.0, 0.1284], ["C", 0.1667, 0.1667, 0.1284], ["C", 0.3333, 0.5, 0.1284], ["C", 0.5, 0.8333, 0.1284], ["C", 0.5, 0.3333, 0.1284], ["C", 0.6667, 0.6667, 0.1284], ["C", 0.8333, 0.0, 0.1284], ["C", 0.6667, 0.1667, 0.1284], ["C", 0.8333, 0.5, 0.1284], ["C", 0.0, 0.8333, 0.1284], ["C", 0.0, 0.3333, 0.1284], ["Si", 0.1667, 0.6667, 0.1712], ["Si", 0.3333, 0.0, 0.1712], ["Si", 0.1667, 0.1667, 0.1712], ["Si", 0.3333, 0.5, 0.1712], ["Si", 0.5, 0.8333, 0.1712], ["Si", 0.5, 0.3333, 0.1712], ["Si", 0.6667, 0.6667, 0.1712], ["Si", 0.8333, 0.0, 0.1712], ["Si", 0.6667, 0.1667, 0.1712], ["Si", 0.8333, 0.5, 0.1712], ["Si", 0.0, 0.8333, 0.1712], ["Si", 0.0, 0.3333, 0.1712], ["C", 1.0, 0.5, 0.1853], ["C", 0.1667, 0.8333, 0.1853], ["C", 0.0, 0.0, 0.1853], ["C", 0.1667, 0.3333, 0.1853], ["C", 0.3333, 0.6667, 0.1853], ["C", 0.3333, 0.1667, 0.1853], ["C", 0.5, 0.5, 0.1853], ["C", 0.6667, 0.8333, 0.1853], ["C", 0.5, 1.0, 0.1853], ["C", 0.6667, 0.3333, 0.1853], ["C", 0.8333, 0.6667, 0.1853], ["C", 0.8333, 0.1667, 0.1853], ["Si", 1.0, 0.5, 0.2282], ["Si", 0.1667, 0.8333, 0.2282], ["Si", 0.0, 0.0, 0.2282], ["Si", 0.1667, 0.3333, 0.2282], ["Si", 0.3333, 0.6667, 0.2282], ["Si", 0.3333, 0.1667, 0.2282], ["Si", 0.5, 0.5, 0.2282], ["Si", 0.6667, 0.8333, 0.2282], ["Si", 0.5, 1.0, 0.2282], ["Si", 0.6667, 0.3333, 0.2282], ["Si", 0.8333, 0.6667, 0.2282], ["Si", 0.8333, 0.1667, 0.2282], ["C", 0.1667, 0.6667, 0.2425], ["C", 0.3333, 0.0, 0.2425], ["C", 0.1667, 0.1667, 0.2425], ["C", 0.3333, 0.5, 0.2425], ["C", 0.5, 0.8333, 0.2425], ["C", 0.5, 0.3333, 0.2425], ["C", 0.6667, 0.6667, 0.2425], ["C", 0.8333, 0.0, 0.2425], ["C", 0.6667, 0.1667, 0.2425], ["C", 0.8333, 0.5, 0.2425], ["C", 0.0, 0.8333, 0.2425], ["C", 0.0, 0.3333, 0.2425], ["H", 0.1667, 0.6667, 0.2668], ["H", 0.3333, 0.0, 0.2668], ["H", 0.1667, 0.1667, 0.2668], ["H", 0.3333, 0.5, 0.2668], ["H", 0.5, 0.8333, 0.2668], ["H", 0.5, 0.3333, 0.2668], ["H", 0.6667, 0.6667, 0.2668], ["H", 0.8333, 0.0, 0.2668], ["H", 0.6667, 0.1667, 0.2668], ["H", 0.8333, 0.5, 0.2668], ["H", 0.0, 0.8333, 0.2668], ["H", 0.0, 0.3333, 0.2668], ["O", 0.4121, 0.4803, 0.7658], ["N", 0.3686, 0.1686, 0.9622], ["N", 0.9352, 0.3447, 0.7107], ["O", 0.3771, 0.6593, 0.6601], ["Hf", 0.48, 0.9294, 0.8406], ["N", 0.9756, 0.8935, 0.8925], ["Hf", 0.582, 0.4741, 0.7826], ["B", 0.9107, 0.5647, 0.6754], ["O", 0.2822, 0.7315, 0.9008], ["O", 0.9067, 0.4419, 0.862], ["O", 0.3043, 0.7586, 0.812], ["N", 0.9604, 0.476, 0.6608], ["N", 0.4061, 0.5812, 0.9093], ["O", 0.685, 0.5875, 0.7381], ["Hf", 0.4537, 0.3404, 0.9307], ["O", 0.6854, 0.005, 0.8373], ["B", 0.1561, 0.7139, 0.8211], ["Hf", 0.8952, 0.685, 0.7474], ["N", 0.6312, 0.3515, 0.6603], ["N", 0.0355, 0.603, 0.8075], ["O", 0.7974, 0.8714, 0.8499], ["O", 0.2106, 0.0811, 0.7303], ["O", 0.4166, 0.2842, 0.8087], ["B", 0.0229, 0.274, 0.7825], ["Hf", 0.8364, 0.5338, 0.8325], ["O", 0.0227, 0.2341, 0.7523], ["O", 0.8274, 0.2949, 0.9178], ["Hf", 0.1681, 0.6427, 0.9411], ["B", 0.0549, 0.1588, 0.8329], ["Hf", 0.1128, 0.1183, 0.8899], ["O", 0.8059, 0.6637, 0.8619], ["N", 0.4582, 0.3368, 0.6997], ["O", 0.1792, 0.3426, 0.6583], ["B", 0.5231, 0.7235, 0.6732], ["N", 0.025, 0.8455, 0.7058], ["O", 0.1073, 0.4317, 0.9227], ["B", 0.001, 0.5014, 0.7826], ["O", 0.9799, 0.5036, 0.9648], ["O", 0.5334, 0.6456, 0.697], ["B", 0.9666, 0.8268, 0.6759], ["Hf", 0.3375, 0.4464, 0.6875], ["O", 0.8294, 0.167, 0.9626], ["N", 0.4677, 0.0815, 0.8131], ["O", 0.9321, 0.1486, 0.9148], ["O", 0.4914, 0.0174, 0.9629], ["O", 0.2704, 0.4874, 0.7255], ["O", 0.3364, 0.6558, 0.7665], ["B", 0.3062, 0.6399, 0.7966], ["N", 0.1918, 0.3912, 0.8696], ["N", 0.3467, 0.65, 0.9608], ["O", 0.6886, 0.8377, 0.9622], ["O", 0.233, 0.006, 0.7886], ["Hf", 0.6815, 0.033, 0.6911], ["N", 0.2461, 0.3065, 0.9186], ["B", 0.8044, 0.0028, 0.8475], ["O", 0.9446, 0.8782, 0.7667], ["Hf", 0.9817, 0.3267, 0.8802], ["Hf", 0.581, 0.6035, 0.8728], ["O", 0.5328, 0.548, 0.8286], ["O", 0.1704, 0.1477, 0.8451], ["Hf", 0.6616, 0.5306, 0.6928], ["Hf", 0.8129, 0.4746, 0.9309], ["O", 0.6686, 0.3599, 0.9634], ["O", 0.2997, 0.9782, 0.6987], ["O", 0.3599, 0.1812, 0.6554], ["B", 0.3025, 0.4169, 0.8928], ["O", 0.1515, 0.7923, 0.8454], ["Hf", 0.1256, 0.825, 0.8876], ["O", 0.6045, 0.1525, 0.7086], ["O", 0.1769, 0.8137, 0.9626], ["N", 0.4097, 0.9806, 0.7594], ["N", 0.4761, 0.5028, 0.9595], ["N", 0.8669, 0.5397, 0.7063], ["N", 0.8378, 0.1955, 0.6619], ["O", 0.4647, 0.0153, 0.8774], ["O", 0.5685, 0.3076, 0.7606], ["O", 0.5031, 0.5039, 0.6544], ["B", 0.3664, 0.0172, 0.7878], ["O", 0.65, 0.3489, 0.8228], ["B", 0.933, 0.2235, 0.727], ["Hf", 0.1044, 0.0628, 0.77], ["O", 0.1959, 0.8467, 0.6554], ["B", 0.3195, 0.9363, 0.6705], ["B", 0.861, 0.1993, 0.933], ["O", 0.0029, 0.6441, 0.9135], ["B", 0.9115, 0.3341, 0.6772], ["N", 0.261, 0.0419, 0.8958], ["B", 0.5119, 0.2328, 0.816], ["B", 0.3422, 0.5406, 0.752], ["B", 0.4166, 0.5842, 0.9444], ["B", 0.1602, 0.3502, 0.9363], ["O", 0.4571, 0.9795, 0.6587], ["N", 0.6449, 0.851, 0.6616], ["N", 0.8735, 0.6751, 0.6614], ["B", 0.4856, 0.2847, 0.6703], ["O", 0.4151, 0.3908, 0.8767], ["O", 0.1424, 0.3222, 0.966], ["Hf", 0.4596, 0.1736, 0.7293], ["N", 0.083, 0.2084, 0.8022], ["O", 0.4995, 0.1585, 0.9201], ["O", 0.9773, 0.3647, 0.7916], ["Hf", 0.841, 0.8347, 0.938], ["B", 0.8385, 0.8127, 0.8748], ["B", 0.9272, 0.4652, 0.7247], ["O", 0.2704, 0.5219, 0.8123], ["O", 0.8322, 0.6655, 0.9612], ["B", 0.3807, 0.6879, 0.8922], ["O", 0.9976, 0.9892, 0.9622], ["N", 0.9409, 0.1347, 0.854], ["B", 0.4635, 0.9151, 0.743], ["N", 0.9708, 0.5338, 0.7536], ["O", 0.7937, 0.6038, 0.7913], ["O", 0.5227, 0.8759, 0.723], ["O", 0.4608, 0.7348, 0.866], ["O", 0.9893, 0.9477, 0.6588], ["B", 0.4058, 0.0714, 0.8965], ["Hf", 0.3149, 0.3807, 0.8314], ["B", 0.4478, 0.1063, 0.9503], ["O", 0.7214, 0.774, 0.8988], ["O", 0.6514, 0.4792, 0.9086], ["O", 0.8455, 0.085, 0.7187], ["B", 0.1658, 0.9626, 0.7109]]}, "definitions": "The barrier for holes is the channel's valence edge less the insulator's, and that for electrons is the insulator's conduction edge less the channel's. By our own rule, the glass's valence edge passes over one filled level for every 20 anions, which in oxides usually puts it 0.2 to 0.7 eV under the highest, and with nitrogen can put it further. Its conduction edge passes over up to as many empty levels that are spread over fewer than ten atoms.", "run_times": ["r²SCAN and HSE06 on the channel's crystal (8 atoms): 8 s on 16 vCPUs (Intel Xeon).", "melt, quench and vibrations of the glass with PET-MAD, 6 runs (124 atoms): 1,481 to 2,968 s each on 4 vCPUs (AMD EPYC, Intel Xeon).", "r²SCAN relaxation of the glass in the DFT code, 6 runs (124 atoms): 357 to 1,011 s each on 16 vCPUs (Intel Xeon).", "levels of the glass in the DFT code, once with HSE06 and twice with dielectric-dependent PBE0, 6 runs (124 atoms): 617 to 1,499 s each on 16 vCPUs (Intel Xeon).", "melt and quench of the insulator on the channel with PET-MAD, 10 runs (290 atoms): 651 to 3,764 s each on 16 vCPUs (AMD EPYC, Intel Xeon).", "r²SCAN relaxation of the stack in the DFT code, 10 runs (386 atoms): 271 to 754 s each on 16 vCPUs (Intel Xeon)."]}